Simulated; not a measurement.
{"formula": "KV(SO4)2", "space_group": "C2/m", "property": "infrared spectrum", "method": {"name": "r²SCAN+U (U = 1 eV on V), from the harmonic vibrations at Γ and the Born charges, with those charges from Berry phases, and with the electronic permittivity in HSE06", "program": "dft", "known_error": "In our tests of r²SCAN on 200 measured infrared and Raman lines of 41 crystals, half of the frequencies were within 1.6% and nine in ten within 7%, soft ones worst, but no intensity was compared with a measurement; none of those tests was on a magnet."}, "notes": ["In our tests HSE06's electronic permittivity was 5% below the measured one in MnO, and 7 to 25% below PBEsol+U's in four oxides.", "By symmetry, the optical modes are 9Ag + 6Bg, seen in Raman spectra alone; and 7Au + 11Bu, seen in infrared spectra alone.", "Only a few kinds of bond are examined in naming a mode's motion, so it may also stretch others.", "The magnetic order has less symmetry than the atoms, and the modes are averaged over its domains, so any splitting that it causes is left out.", "The lines are at their harmonic, transverse frequencies. Stability away from Γ wasn't calculated. Intensities are areas, averaged over directions and for a mole of the formula as it's written. A relative one has the largest as 100, and is null where symmetry forbids the line. Brackets give the direction of the field that is absorbed. Only the main shares of the kinetic energy are given.", "The remaining notes are on the crystal's structure and ground state.", "In our tests on oxides, the gap in r²SCAN with a U missed measured ones by 0.5 eV on average, and was about as often too wide as too narrow.", "r²SCAN+U can choose the wrong magnetic order, or give one to a crystal that really has none."], "caution": "The crystal's structure or ground state is in some doubt; see the notes after the results.", "structure": {"cell": {"a": 8.212, "b": 5.167, "c": 7.846, "beta": 94.23}, "sites": [["K", "2a", 0, 0, 0], ["V", "2c", 0, 0, 0.5], ["S", "4i", 0.3711, 0, 0.7011], ["O", "4i", 0.2421, 0, 0.5611], ["O", "4i", 0.3128, 0, 0.8705], ["O", "8j", 0.0225, 0.2673, 0.3186]], "relaxed_in": "r²SCAN+U (U = 1 eV on V)", "starting_structure": "a calculated one from the Materials Cloud three-dimensional crystals database, as copied in the data set Massive Atomic Diversity"}, "values": {"infrared_active_lines": 18, "strongest_line_cm-1": 973, "its_intensity_km_per_mol": 3109, "total_intensity_km_per_mol": 9634, "highest_polar_longitudinal_frequency_cm-1": 1297, "lines": [{"frequency_cm-1": 80, "symmetry": "Bg", "relative_intensity": null, "raman_active": true, "kinetic_energy": "O 100%", "motion": "turns SO₄ groups"}, {"frequency_cm-1": 82, "symmetry": "Au (∥ b)", "relative_intensity": 1, "raman_active": false, "kinetic_energy": "K 78%, O 16%"}, {"frequency_cm-1": 83, "symmetry": "Bu (⊥ b)", "relative_intensity": 0, "raman_active": false, "kinetic_energy": "K 84%"}, {"frequency_cm-1": 124, "symmetry": "Au (∥ b)", "relative_intensity": 0, "raman_active": false, "kinetic_energy": "O 88%", "motion": "turns SO₄ groups"}, {"frequency_cm-1": 136, "symmetry": "Ag", "relative_intensity": null, "raman_active": true, "kinetic_energy": "O 80%, S 20%", "motion": "shifts SO₄ groups"}, {"frequency_cm-1": 142, "symmetry": "Bu (⊥ b)", "relative_intensity": 3, "raman_active": false, "kinetic_energy": "K 51%, O 42%"}, {"frequency_cm-1": 160, "symmetry": "Bg", "relative_intensity": null, "raman_active": true, "kinetic_energy": "O 78%, S 22%", "motion": "shifts SO₄ groups"}, {"frequency_cm-1": 163, "symmetry": "Ag", "relative_intensity": null, "raman_active": true, "kinetic_energy": "O 72%, S 28%", "motion": "shifts SO₄ groups"}, {"frequency_cm-1": 173, "symmetry": "Bu (⊥ b)", "relative_intensity": 2, "raman_active": false, "kinetic_energy": "O 53%, K 36%"}, {"frequency_cm-1": 201, "symmetry": "Au (∥ b)", "relative_intensity": 0, "raman_active": false, "kinetic_energy": "O 95%", "motion": "turns SO₄ groups"}, {"frequency_cm-1": 220, "symmetry": "Bg", "relative_intensity": null, "raman_active": true, "kinetic_energy": "O 96%", "motion": "turns SO₄ groups"}, {"frequency_cm-1": 289, "symmetry": "Au (∥ b)", "relative_intensity": 32, "raman_active": false, "kinetic_energy": "V 63%, O 36%"}, {"frequency_cm-1": 303, "symmetry": "Bu (⊥ b)", "relative_intensity": 15, "raman_active": false, "kinetic_energy": "V 73%, O 22%"}, {"frequency_cm-1": 308, "symmetry": "Ag", "relative_intensity": null, "raman_active": true, "kinetic_energy": "O 82%, S 18%"}, {"frequency_cm-1": 422, "symmetry": "Bu (⊥ b)", "relative_intensity": 7, "raman_active": false, "kinetic_energy": "V 57%, O 37%", "motion": "stretches V–O"}, {"frequency_cm-1": 447, "symmetry": "Bu (⊥ b)", "relative_intensity": 0, "raman_active": false, "kinetic_energy": "O 87%", "motion": "bends SO₄ groups"}, {"frequency_cm-1": 447, "symmetry": "Ag", "relative_intensity": null, "raman_active": true, "kinetic_energy": "O 100%", "motion": "bends SO₄ groups"}, {"frequency_cm-1": 478, "symmetry": "Bg", "relative_intensity": null, "raman_active": true, "kinetic_energy": "O 99%", "motion": "bends SO₄ groups"}, {"frequency_cm-1": 480, "symmetry": "Au (∥ b)", "relative_intensity": 5, "raman_active": false, "kinetic_energy": "O 97%", "motion": "bends SO₄ groups"}, {"frequency_cm-1": 578, "symmetry": "Ag", "relative_intensity": null, "raman_active": true, "kinetic_energy": "O 71%, S 29%", "motion": "bends SO₄ groups"}, {"frequency_cm-1": 582, "symmetry": "Bu (⊥ b)", "relative_intensity": 6, "raman_active": false, "kinetic_energy": "O 74%, S 25%", "motion": "bends SO₄ groups"}, {"frequency_cm-1": 602, "symmetry": "Bg", "relative_intensity": null, "raman_active": true, "kinetic_energy": "O 70%, S 30%", "motion": "bends SO₄ groups"}, {"frequency_cm-1": 618, "symmetry": "Au (∥ b)", "relative_intensity": 0, "raman_active": false, "kinetic_energy": "O 67%, S 27%", "motion": "bends SO₄ groups"}, {"frequency_cm-1": 675, "symmetry": "Ag", "relative_intensity": null, "raman_active": true, "kinetic_energy": "O 79%, S 21%", "motion": "bends SO₄ groups"}, {"frequency_cm-1": 681, "symmetry": "Bu (⊥ b)", "relative_intensity": 6, "raman_active": false, "kinetic_energy": "O 72%, S 23%", "motion": "bends SO₄ groups"}, {"frequency_cm-1": 913, "symmetry": "Bg", "relative_intensity": null, "raman_active": true, "kinetic_energy": "O 57%, S 43%", "motion": "stretches S–O antisymmetrically"}, {"frequency_cm-1": 973, "symmetry": "Au (∥ b)", "relative_intensity": 100, "raman_active": false, "kinetic_energy": "O 55%, S 44%", "motion": "stretches S–O antisymmetrically"}, {"frequency_cm-1": 992, "symmetry": "Bu (⊥ b)", "relative_intensity": 24, "raman_active": false, "kinetic_energy": "O 87%", "motion": "stretches S–O"}, {"frequency_cm-1": 1002, "symmetry": "Ag", "relative_intensity": null, "raman_active": true, "kinetic_energy": "O 85%, S 15%", "motion": "stretches S–O"}, {"frequency_cm-1": 1081, "symmetry": "Ag", "relative_intensity": null, "raman_active": true, "kinetic_energy": "O 76%, S 24%", "motion": "stretches S–O"}, {"frequency_cm-1": 1094, "symmetry": "Bu (⊥ b)", "relative_intensity": 63, "raman_active": false, "kinetic_energy": "O 71%, S 29%", "motion": "stretches S–O antisymmetrically"}, {"frequency_cm-1": 1222, "symmetry": "Bu (⊥ b)", "relative_intensity": 45, "raman_active": false, "kinetic_energy": "O 57%, S 43%", "motion": "stretches S–O antisymmetrically"}, {"frequency_cm-1": 1292, "symmetry": "Ag", "relative_intensity": null, "raman_active": true, "kinetic_energy": "O 55%, S 45%", "motion": "stretches S–O antisymmetrically"}]}, "ground_state": {"method": "r²SCAN+U", "program": "dft", "energy_above_hull_meV_per_atom": 0, "magnetic_order": "antiferromagnetic", "kind_of_order_is_decided_in_this_method": false}, "notes_on_the_results": {"notes": ["The Born charges, as means over directions and each element's atoms, are 1.27 for K, 3.78 for V, 4.07 for S and −1.65 for O. A line's dipole needn't follow from the mean Born charges, since their principal values run from 2.79 to 4.66 for V and from −3.45 to −0.81 for O.", "The remaining notes are on the crystal's structure and ground state.", "The magnetic order is undecided, since the lowest states are too close to rank with confidence.", "The gap depends on the order: in r²SCAN+U and on the same k-points, another state, with a net moment of 2.0 μB per formula unit, has a gap that is 0.38 eV narrower."]}, "run_times": {"this_property": ["r²SCAN+U finite-difference Γ-point phonons with their ground state (24 atoms, 54 k-points, spin-polarised): 95 min on 16 vCPUs (AMD EPYC).", "r²SCAN+U single point with Berry-phase polarisation, 37 runs (24 atoms, 96 k-points, spin-polarised): 20 to 71 s each on 16 vCPUs (AMD EPYC), summing to 29 min.", "HSE06 single point (24 atoms, 16 k-points, spin-polarised): 6.5 min on 16 vCPUs (AMD EPYC).", "HSE06 DFPT permittivity and Born charges with their ground state (24 atoms, 16 k-points, further k-points of its own for the field's response, spin-polarised): 6.7 min on 32 vCPUs (AMD EPYC).", "Together these used 39 vCPU-hours."]}}